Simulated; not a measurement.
{"formula": "Cs3ZnCl5", "space_group": "I4/mcm", "property": "dielectric response", "method": {"name": "r²SCAN perturbation theory for the field, and r²SCAN+rVV10 finite displacements for the vibrations, at 0 K", "program": "dft", "known_error": "In our tests against measurements, in r²SCAN, electronic permittivities of main-group and closed-shell compounds were typically 4% too high (65 crystals), and static ones under 20 were 4% off (85, mostly measured at room temperature)."}, "notes": ["The indices and the reflectance, at normal incidence, hold well below the gap and above the vibrations, and the polarisability is by Clausius and Mossotti's relation. A single permittivity is a mean over directions, and the single index and the reflectance follow from the mean electronic permittivity. The principal indices are listed lowest first, and the birefringence is their spread.", "Tensors have x along a and y in the plane of a and b, and a Born tensor is that of the atom at its site's listed position, with a row for each direction of the field. An element's sites are numbered in the structure's order.", "The listed frequencies are harmonic, at Γ and transverse, with each degenerate set given once. Stability away from Γ wasn't calculated.", "The remaining notes are on the crystal's structure and ground state.", "The gap of a halide in r²SCAN+rVV10 is typically 25 to 35% too narrow, by our tests."], "structure": {"cell": {"a": 9.095, "c": 14.392}, "sites": [["Cs", "4a", 0, 0, 0.25], ["Cs", "8h", 0.161, 0.661, 0], ["Zn", "4b", 0, 0.5, 0.25], ["Cl", "4c", 0, 0, 0], ["Cl", "16l", 0.1423, 0.6423, 0.342]], "relaxed_in": "r²SCAN+rVV10", "starting_structure": "a measured one from the Crystallography Open Database"}, "values": {"static_permittivity": 5.7, "electronic_permittivity": 2.63, "ionic_permittivity": 3.07, "refractive_index": 1.62, "principal_refractive_indices": [1.62, 1.62, 1.623], "birefringence": 0.003, "reflectance_below_the_gap": 0.056, "electronic_polarisability_Å3_per_formula_unit": 25.0, "static_permittivity_tensor": [[5.58, 0, 0], [0, 5.58, 0], [0, 0, 5.94]], "electronic_permittivity_tensor": [[2.62, 0, 0], [0, 2.62, 0], [0, 0, 2.63]], "born_charges_e": [{"site": "Cs1", "mean": 1.29, "tensor": [[1.29, 0, 0], [0, 1.29, 0], [0, 0, 1.31]]}, {"site": "Cs2", "mean": 1.3, "tensor": [[1.32, -0.01, 0], [-0.01, 1.32, 0], [0, 0, 1.26]]}, {"site": "Zn", "mean": 1.84, "tensor": [[1.77, 0, 0], [0, 1.77, 0], [0, 0, 1.96]]}, {"site": "Cl1", "mean": -1.28, "tensor": [[-1.31, 0.06, 0], [-0.06, -1.31, 0], [0, 0, -1.21]]}, {"site": "Cl2", "mean": -1.11, "tensor": [[-1.1, -0.21, -0.21], [-0.21, -1.1, -0.21], [-0.22, -0.22, -1.14]]}], "infrared_active_frequencies_cm-1": [43, 47, 50, 72, 83, 85, 90, 122, 127, 128, 135, 291, 294], "permittivity_that_each_adds": [0.0, 0.26, 0.02, 0.15, 0.66, 0.53, 0.34, 0.26, 0.48, 0.13, 0.01, 0.16, 0.09], "other_optical_frequencies_cm-1": [26, 44, 48, 49, 52, 58, 65, 67, 69, 80, 81, 85, 88, 99, 105, 111, 119, 131, 132, 140, 292, 292, 293, 296], "highest_polar_longitudinal_frequency_cm-1": 310}, "ground_state": {"method": "r²SCAN+rVV10", "program": "dft", "energy_above_hull_meV_per_atom": 0, "magnetic_order": "none"}, "notes_on_the_results": {"notes": ["Of the 3.07 that the ions add to the mean permittivity, 0.66 comes from the vibration at 83 cm⁻¹ (kinetic energy 46% Cs, 43% Cl and 11% Zn), 0.53 from that at 85 cm⁻¹ (89% Cl and 11% Cs) and 0.48 from that at 127 cm⁻¹ (82% Cl and 16% Cs). The lowest vibration that adds 0.1 or more is at 47 cm⁻¹ (96% Cs), and adds 0.26. The polar vibrations' mean frequency, weighted by what each adds and taken over inverse squares, is 86 cm⁻¹.", "The lowest optical vibration's kinetic energy is 52% Cs, 30% Cl and 18% Zn, and the highest one's 67% Cl and 33% Zn.", "The structure's symmetry forbids piezoelectricity."]}, "run_times": {"this_property": ["r²SCAN+rVV10 finite-difference Γ-point phonons with their ground state (18 atoms, 16 k-points): 52 s on 16 vCPUs (AMD EPYC).", "r²SCAN DFPT permittivity and Born charges with their ground state (18 atoms, 16 k-points, further k-points of its own for the field's response): 32 s on 16 vCPUs (AMD EPYC).", "Together these used 22 vCPU-minutes."]}}